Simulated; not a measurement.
{"series": "the passivants of one O vacancy (at O132, a vacancy of O) in a stack of Al₂O₃ on As-terminated In₀.₅Ga₀.₅As(001), by the passivant", "what_changes": "the passivant", "about": "These values are gathered from the members' own records, and the series may have further members that aren't given here. A pair of members is compared in the methods that have both. The methods disagree on it if two put it in opposite orders, each by more than any stated margin, and it's otherwise too close to tell if one is within that margin. Signs are counted likewise. A percentage is null where the mean size is within the margin. Agreement between methods doesn't show that they're right.", "quantities": [{"quantity": "the binding energy against the free atoms or radicals, in eV, with the Fermi level at mid-gap in In₀.₅Ga₀.₅As", "methods_and_checks": ["Plane-wave PAW DFT, with waves that fade out about a cutoff of 510 eV and end at 561, the one k-point (¼, ¼, ¼) and 0.01 eV of Gaussian smearing. The meta-GGA r²SCAN and the screened hybrid HSE06 each relaxed all the atoms, at a fixed lattice. The learned potential PET-MAD proposed the forms. Each defect is in its lowest held charge, and a group such as OH is whole unless a note says otherwise. A layer's band edges are calculated apart, in the same functional on a k-mesh, and lined up by the potential at its inner atoms. They are the bulk material's, and lack a thin layer's confinement, though a monolayer's are those of the lone sheet. A crystal's have r²SCAN's shift from spin–orbit coupling, which nothing else has, and a glass's lie in the tails of its bands. Against 10 measured activation energies of H₂'s reaction with dangling bonds and of the H's loss, with zero-point terms, HSE06 was 0.35 eV off on average (16% of their size). That missed our marks, but beat predicting no change between like cases. The others' mean misses were: HISS 0.36 eV (17%), r²SCAN 0.39 eV (18%). At the Si and Ge of a channel, its barriers counted from H₂ in the gas were on average 0.33 eV too low (21%), and its energies to free an H atom 0.48 eV too high (18%). Some of the measured barriers count from H₂ dissolved in the oxide, which could move that first error by 0.1 eV (6%) either way. Those are all in Si, SiGe, SiC or SiO₂, and no other material's, passivant's or step's energy was checked. r²SCAN's anharmonic X–H stretches were on average 2.6% from 12 measured ones, some of them on free surfaces. That failed our check, as it did no better between like cases than predicting no change. Against 10 measured levels of dangling bonds at Si and SiC under SiO₂, HSE06 was 0.58 eV off on average (28% of the gap). That failed our check, as it did no better between like cases than predicting no change. On Si its +1/0 levels were on average 0.31 eV too low (28%), and its 0/−1 levels 0.13 eV too high (12%). On SiC those of a C adatom over a second-layer C, which may not be the measured centre, were 2.01 eV too high (62%). Against 46 measured levels of main-group defects in bulk crystals, placed in the middle of such stacks' channels, HSE06 gave a value for 43, and was 0.13 eV off on average (7% of the gap). That missed our marks, but beat predicting no change between like cases. Against 24 measured levels of transition metals placed likewise, HSE06 was 0.18 eV off on average (13% of the gap). That passed our check. Against 9 measured levels in insulators, which are less surely assigned, HSE06 gave a value for 7, and was 0.54 eV off on average (8% of the insulator's calculated gap), mostly too low. That missed our marks, but beat predicting no change between like cases. Against 36 measured valence offsets at insulators, HSE06 was 0.73 eV off on average (36% of their size), mostly too low. That missed our marks, but beat predicting no change between like cases. HSE06's isotropic hyperfine couplings were a median of 22% from 9 measured ones. That missed our marks, but beat predicting no change between like cases. For Al₂O₃ on As-terminated In₀.₅Ga₀.₅As(001), the HSE06 barrier for holes from In₀.₅Ga₀.₅As into amorphous Al₂O₃, as a mean over its interfaces, is 1.17 eV (44%) over one laboratory's measurement. For Al₂O₃ on As-terminated In₀.₅Ga₀.₅As(001), the HSE06 barrier for electrons from the valence edge of In₀.₅Ga₀.₅As into amorphous Al₂O₃, as a mean over its interfaces, is 1.76 eV (52%) under the median of 2 laboratories' measurements. On Al₂O₃ on As-terminated In₀.₅Ga₀.₅As(001): Its faces' As was allowed to bond to the film's metal but not to O, which sets a large dipole. Seven As atoms there are threefold. In HSE06 the film's bands, and probably its defects' levels with them, lie 1.7 eV lower against the channel than on a cation-terminated (001) face, and the barrier for electrons is 1.1 eV in place of 2.8. Measured barriers are nearer the latter."], "members": [{"member": "F", "note": "At mid-gap HSE06 has the charge 0 when bare, and +1 with the passivant.", "HSE06": 5.88, "HISS": 6.13, "r²SCAN": 6.26}, {"member": "H", "note": "At mid-gap HSE06 has the charge 0 when bare, and +1 with the passivant. With the passivant: In HSE06 these atoms have left their sites in the clean stack, by up to 2.8 Å: in charge −1, H248. The energies and levels of such a charge include that rearrangement.", "HSE06": 2.5, "HISS": 2.59, "r²SCAN": 2.68}], "agreement": {"margin": 0.05, "all methods": {"on_each_member's_sign": {"agree": 2, "disagree": 0}, "on_each_pair's_order": {"agree": 1, "disagree": 0}}, "HISS against HSE06": {"on_each_member's_sign": {"agree": 2, "disagree": 0}, "on_each_pair's_order": {"agree": 1, "disagree": 0}, "mean_difference": 0.17, "mean_absolute_difference_as_percent_of_the_mean_size": 4.1, "mean_absolute_difference_in_changes_between_members_as_percent_of_their_mean_size": 4.7}, "r²SCAN against HSE06": {"on_each_member's_sign": {"agree": 2, "disagree": 0}, "on_each_pair's_order": {"agree": 1, "disagree": 0}, "mean_difference": 0.28, "mean_absolute_difference_as_percent_of_the_mean_size": 6.7, "mean_absolute_difference_in_changes_between_members_as_percent_of_their_mean_size": 5.9}}}, {"quantity": "the energy that passivation takes up, in eV, with atoms exchanged with their elements and the Fermi level at mid-gap in In₀.₅Ga₀.₅As", "methods_and_checks": ["Plane-wave PAW DFT, with waves that fade out about a cutoff of 510 eV and end at 561, the one k-point (¼, ¼, ¼) and 0.01 eV of Gaussian smearing. The meta-GGA r²SCAN and the screened hybrid HSE06 each relaxed all the atoms, at a fixed lattice. The learned potential PET-MAD proposed the forms. Each defect is in its lowest held charge, and a group such as OH is whole unless a note says otherwise. A layer's band edges are calculated apart, in the same functional on a k-mesh, and lined up by the potential at its inner atoms. They are the bulk material's, and lack a thin layer's confinement, though a monolayer's are those of the lone sheet. A crystal's have r²SCAN's shift from spin–orbit coupling, which nothing else has, and a glass's lie in the tails of its bands. Against 10 measured activation energies of H₂'s reaction with dangling bonds and of the H's loss, with zero-point terms, HSE06 was 0.35 eV off on average (16% of their size). That missed our marks, but beat predicting no change between like cases. The others' mean misses were: HISS 0.36 eV (17%), r²SCAN 0.39 eV (18%). At the Si and Ge of a channel, its barriers counted from H₂ in the gas were on average 0.33 eV too low (21%), and its energies to free an H atom 0.48 eV too high (18%). Some of the measured barriers count from H₂ dissolved in the oxide, which could move that first error by 0.1 eV (6%) either way. Those are all in Si, SiGe, SiC or SiO₂, and no other material's, passivant's or step's energy was checked. r²SCAN's anharmonic X–H stretches were on average 2.6% from 12 measured ones, some of them on free surfaces. That failed our check, as it did no better between like cases than predicting no change. Against 10 measured levels of dangling bonds at Si and SiC under SiO₂, HSE06 was 0.58 eV off on average (28% of the gap). That failed our check, as it did no better between like cases than predicting no change. On Si its +1/0 levels were on average 0.31 eV too low (28%), and its 0/−1 levels 0.13 eV too high (12%). On SiC those of a C adatom over a second-layer C, which may not be the measured centre, were 2.01 eV too high (62%). Against 46 measured levels of main-group defects in bulk crystals, placed in the middle of such stacks' channels, HSE06 gave a value for 43, and was 0.13 eV off on average (7% of the gap). That missed our marks, but beat predicting no change between like cases. Against 24 measured levels of transition metals placed likewise, HSE06 was 0.18 eV off on average (13% of the gap). That passed our check. Against 9 measured levels in insulators, which are less surely assigned, HSE06 gave a value for 7, and was 0.54 eV off on average (8% of the insulator's calculated gap), mostly too low. That missed our marks, but beat predicting no change between like cases. Against 36 measured valence offsets at insulators, HSE06 was 0.73 eV off on average (36% of their size), mostly too low. That missed our marks, but beat predicting no change between like cases. HSE06's isotropic hyperfine couplings were a median of 22% from 9 measured ones. That missed our marks, but beat predicting no change between like cases. For Al₂O₃ on As-terminated In₀.₅Ga₀.₅As(001), the HSE06 barrier for holes from In₀.₅Ga₀.₅As into amorphous Al₂O₃, as a mean over its interfaces, is 1.17 eV (44%) over one laboratory's measurement. For Al₂O₃ on As-terminated In₀.₅Ga₀.₅As(001), the HSE06 barrier for electrons from the valence edge of In₀.₅Ga₀.₅As into amorphous Al₂O₃, as a mean over its interfaces, is 1.76 eV (52%) under the median of 2 laboratories' measurements. On Al₂O₃ on As-terminated In₀.₅Ga₀.₅As(001): Its faces' As was allowed to bond to the film's metal but not to O, which sets a large dipole. Seven As atoms there are threefold. In HSE06 the film's bands, and probably its defects' levels with them, lie 1.7 eV lower against the channel than on a cation-terminated (001) face, and the barrier for electrons is 1.1 eV in place of 2.8. Measured barriers are nearer the latter."], "members": [{"member": "F", "note": "At mid-gap HSE06 has the charge 0 when bare, and +1 with the passivant.", "HSE06": -5.11, "HISS": -5.49, "r²SCAN": -5.4}, {"member": "H", "note": "At mid-gap HSE06 has the charge 0 when bare, and +1 with the passivant. With the passivant: In HSE06 these atoms have left their sites in the clean stack, by up to 2.8 Å: in charge −1, H248. The energies and levels of such a charge include that rearrangement.", "HSE06": -0.23, "HISS": -0.33, "r²SCAN": -0.34}], "agreement": {"margin": 0.05, "all methods": {"on_each_member's_sign": {"agree": 2, "disagree": 0}, "on_each_pair's_order": {"agree": 1, "disagree": 0}}, "HISS against HSE06": {"on_each_member's_sign": {"agree": 2, "disagree": 0}, "on_each_pair's_order": {"agree": 1, "disagree": 0}, "mean_difference": -0.24, "mean_absolute_difference_as_percent_of_the_mean_size": 9.0, "mean_absolute_difference_in_changes_between_members_as_percent_of_their_mean_size": 5.7}, "r²SCAN against HSE06": {"on_each_member's_sign": {"agree": 2, "disagree": 0}, "on_each_pair's_order": {"agree": 1, "disagree": 0}, "mean_difference": -0.2, "mean_absolute_difference_as_percent_of_the_mean_size": 7.5, "mean_absolute_difference_in_changes_between_members_as_percent_of_their_mean_size": 3.7}}}]}